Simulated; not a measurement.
{"formula": "La10Sn3Bi3", "space_group": "P-62m", "property": "Mössbauer parameters", "of": {"nucleus": "119Sn"}, "method": {"name": "r²SCAN", "program": "dft", "known_error": "In our tests its isomer shifts missed 27 measured ones by 0.12 mm/s on average, and its splittings were typically a quarter off, and too large for tin(II)."}, "notes": ["The parameters are for atoms at rest. Velocities are for the γ ray of 23.87 keV. The splitting has the sign of eQVzz, for the excited level's tabulated quadrupole moment Q of −132 mb (Stone, IAEA, INDC(NDS)-0833, 2021).", "The hyperfine field rests on the calculated magnetic order, leaves out its orbital and dipolar parts, and isn't given as a value. At Sb in Pd₂MnSb it was 15% too large (Phys. Rev. C 13, OSTI 7362589).", "The isomer shift is against CaSnO₃ or SnO₂, from the density at the nucleus by a straight line that is fitted to the measured shifts of 27 sites. How well it ranks similar crystals hasn't been tested.", "Spin–orbit coupling is left out, which can move the gradients at and beside Sn and Bi. In our tests it moved some heavy elements' by next to nothing, and Bi's in Bi₂Se₃ by over half.", "The gradients are those of the magnetic state, whose order, uneven filling of the orbitals or slight distortion can give a site a gradient or an asymmetry that the structure's symmetry forbids.", "The remaining notes are on the crystal's structure and ground state.", "r²SCAN can give a metal moments that are too large, or that the real one lacks, and can choose the wrong order."], "values": {"sites": {"Sn": {"isomer_shift_mm_per_s": 1.87, "quadrupole_splitting_mm_per_s": -0.64, "Vzz_1e21_V_per_m2": 7.21, "asymmetry": 0.69, "Vzz_axis": "along c", "contact_hyperfine_field_T": null}}}, "structure": {"cell": {"a": 9.697, "c": 6.837}, "sites": [["La", "3f", 0.2576, 0, 0], ["La", "3g", 0.7414, 0, 0.5], ["La", "4h", "1/3", "2/3", 0.2446], ["Sn", "3f", 0.616, 0, 0], ["Bi", "3g", 0.3836, 0, 0.5]], "relaxed_in": "r²SCAN", "starting_structure": "a calculated one from the Alexandria database"}, "ground_state": {"method": "r²SCAN", "program": "dft", "energy_above_hull_meV_per_atom": 3, "magnetic_order": "ferromagnetic"}, "notes_on_the_results": {"notes": ["At Sn the calculation gives a contact hyperfine field of −8.9 T, counted as positive along the crystal's net spin moment.", "By Löwdin's projections, Sn's valence shell holds 1.39 s and 3.18 p electrons, of which the p orbital along the axis of Vzz holds 1.04 electrons, and the two across it 1.07 each on average. These counts move charge from anions to cations, so they compare only between sites with like neighbours, and to about 0.03 electron. In our tests an imbalance of under 0.2 electron followed the gradient poorly. In a few test crystals an s electron was worth about +3.6 mm/s of shift, and a p electron −0.4."]}, "run_times": {"this_property": ["r²SCAN single point with electric field gradients, 2 runs (16 atoms, spin-polarised): 4.2 min (490 k-points) and 7.5 min (200 k-points) on 16 vCPUs (AMD EPYC).", "r²SCAN single point (16 atoms, 200 k-points, spin-polarised): 4.5 min on 16 vCPUs (AMD EPYC).", "Together these used 4.3 vCPU-hours."]}}